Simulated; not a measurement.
{"formula": "Sc3CoSi3", "space_group": "C2/m", "property": "electric field gradients and quadrupole couplings", "method": {"name": "r²SCAN", "program": "dft", "known_error": "In our tests on 74 crystals, none a known magnet or with a U, 83 quadrupole couplings lay typically 10% from the measured ones, but small ones can be far off, and in four salts with nearly degenerate d orbitals Fe's Mössbauer splittings were mostly 1.6 to 3 times too large."}, "notes": ["The gradients are for atoms at rest. Vzz is the tensor's principal value of largest size. A coupling is the size of eQVzz/h, for the isotope's tabulated quadrupole moment Q (Stone, IAEA, INDC(NDS)-0833, 2021). A site's number counts its element's sites in the structure's order.", "The gradients are those of the magnetic state, whose order, uneven filling of the orbitals or slight distortion can give a site a gradient or an asymmetry that the structure's symmetry forbids. Where it makes a site's atoms differ, the largest is given. An NQR line leaves out the hyperfine field of that order, which would split it.", "The remaining notes are on the crystal's structure and ground state.", "r²SCAN can give a metal moments that are too large, or that the real one lacks, and can choose the wrong order."], "caution": "Some of these results are doubtful; see the notes after them.", "values": {"sites": {"Sc1": {"Vzz_1e21_V_per_m2": -0.58, "asymmetry": 0.53, "Vzz_axis": "towards a neighbouring Co", "isotope": "45Sc", "quadrupole_coupling_size_MHz": 3.1, "highest_NQR_line_MHz": 0.644}, "Sc2": {"Vzz_1e21_V_per_m2": 1.24, "asymmetry": 0.33, "Vzz_axis": "along b", "isotope": "45Sc", "quadrupole_coupling_size_MHz": 6.59, "highest_NQR_line_MHz": 1.4}, "Sc3": {"Vzz_1e21_V_per_m2": -1.18, "asymmetry": 0.36, "Vzz_axis": "at 12° to its shortest bond (to Si)", "isotope": "45Sc", "quadrupole_coupling_size_MHz": 6.29, "highest_NQR_line_MHz": 1.33}, "Co": {"Vzz_1e21_V_per_m2": 4.26, "asymmetry": 0.83, "isotope": "59Co", "quadrupole_coupling_size_MHz": 43.3, "highest_NQR_line_MHz": 8.59}, "Si1": {"Vzz_1e21_V_per_m2": -2.6, "asymmetry": 0.75}, "Si2": {"Vzz_1e21_V_per_m2": -2.07, "asymmetry": 0.34}, "Si3": {"Vzz_1e21_V_per_m2": 2.65, "asymmetry": 0.24}}}, "structure": {"cell": {"a": 9.833, "b": 3.969, "c": 12.745, "beta": 110.63}, "sites": [["Sc", "4i", 0.025, 0, 0.3799], ["Sc", "4i", 0.0991, 0, 0.9194], ["Sc", "4i", 0.2443, 0, 0.2271], ["Co", "4i", 0.2535, 0, 0.5862], ["Si", "4i", 0.3644, 0, 0.4541], ["Si", "4i", 0.3812, 0, 0.9241], ["Si", "4i", 0.4533, 0, 0.7592]], "relaxed_in": "r²SCAN", "starting_structure": "a calculated one from the Open Quantum Materials Database"}, "ground_state": {"method": "r²SCAN", "program": "dft", "energy_above_hull_meV_per_atom": 0, "magnetic_order": "antiferromagnetic", "kind_of_order_is_decided_in_this_method": false}, "notes_on_the_results": {"notes": ["At Co, Si1, Si2 and Si3, a coarser mesh of k-points may change the gradient by up to a quarter, or by 0.04 × 10²¹ V/m² where it is small.", "Where the asymmetry is near 1, Vzz's sign and axis say little.", "The remaining notes are on the crystal's structure and ground state.", "Learned potentials relaxed some other structures of this formula and put them higher, and DFT didn't calculate them, so one may still be lower.", "The magnetic order is undecided, since the lowest states are too close to rank with confidence."]}, "run_times": {"this_property": ["r²SCAN single point with electric field gradients, 2 runs (28 atoms, spin-polarised): 89 s (150 k-points) and 2.3 min (240 k-points) on 16 vCPUs (AMD EPYC)."]}}